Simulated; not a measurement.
{"formula": "SrAgScSe3", "space_group": "P2_1/m", "property": "orbital make-up of the electronic states", "method": {"name": "r²SCAN, with Löwdin's projections of the states", "program": "our DFT code", "known_error": "In our tests on 61 crystals, our DFT code and VASP agreed within 0.05 eV on a centre and 1 point on a share nine times in ten, but another choice of orbitals often changes a share by 10 to 60% of itself, and typically moves a centre by 0.1 eV, or by 0.3 for an early metal's d and 0.7 for a metal's p."}, "notes": ["Our DFT code projects the states on free atoms' orbitals, made orthogonal by Löwdin's method, and our own script averages over energy, so counts and shares are approximate.", "A shell's centre is the mean energy of the middle 80% of its filled states, over all its element's atoms, and its marks are the means around their 10% and 90% points. Its count includes its share of the bonds, so a formally empty shell has one too.", "Energies are from the valence-band top, and states are counted down to −12 eV, or −17 for Sc 3d and Se 4p. A shell may have gaps between its marks, so its centre is a mean and needn't be a level. Weight in a distant band can pull a mark far out, and the centre too.", "The shares of the highest filled and the lowest empty state are means over any states that are degenerate with them. Those within 0.3 eV can differ, since a flatter band nearby can outweigh that state.", "The rest of the states lies in shells that aren't named, such as most elements' outer s, or in no orbital, as between the atoms. Most metals' empty p shells aren't projected on, so their neighbours' counts and shares take in part of that weight.", "The empty d shell of Sr is projected on for the shares, and not for the counts.", "The d shells of Sr and Sc are wide enough to take in part of the neighbours' states, so their weight in the filled states can be too high.", "These states are calculated without spin–orbit coupling, which would split Se 4p.", "The remaining notes are on the crystal's structure and ground state.", "r²SCAN puts Cu's and Ag's filled d levels too high, so such a compound's gap is typically 0.6 to 1.1 eV too narrow, and can close."], "structure": {"cell": {"a": 8.125, "b": 4.069, "c": 9.232, "beta": 105.75}, "sites": [["Ag", "2e", 0.0919, 0.25, 0.089], ["Sr", "2e", 0.212, 0.25, 0.7521], ["Sc", "2e", 0.6774, 0.25, 0.6604], ["Se", "2e", 0.1021, 0.25, 0.3728], ["Se", "2e", 0.5551, 0.25, 0.3545], ["Se", "2e", 0.7231, 0.25, 0.9675]], "relaxed_in": "r²SCAN", "starting_structure": "a calculated one from the Alexandria database"}, "values": {"filled_shells": {"Ag 4d": {"electrons_per_atom": 9.8, "centre_eV": -4.24, "lower_mark_eV": -5.1, "upper_mark_eV": -2.2}, "Sc 3d": {"electrons_per_atom": 1.6, "centre_eV": null, "lower_mark_eV": null, "upper_mark_eV": -1.3}, "Se 4p": {"electrons_per_atom": 5.0, "centre_eV": -2.58, "lower_mark_eV": -4.5, "upper_mark_eV": -1.0}}, "shares_within_0.3_eV_of_the_valence_band_top_percent": {"Se 4p": 73, "Ag 4d": 18, "Sc 3d": 4, "Sr 4d": 3, "the rest": 1}, "shares_within_0.3_eV_of_the_conduction_band_bottom_percent": {"Sc 3d": 68, "Sr 4d": 19, "Se 4p": 6, "Ag 4d": 1, "the rest": 7}, "shares_of_the_highest_filled_state_percent": {"Se 4p": 78, "Ag 4d": 17, "Sc 3d": 2, "Sr 4d": 2, "the rest": 1}, "shares_of_the_lowest_empty_state_percent": {"Sc 3d": 64, "Sr 4d": 24, "Se 4p": 4, "the rest": 8}}, "ground_state": {"method": "r²SCAN", "program": "our DFT code", "energy_above_hull_meV_per_atom": 18, "magnetic_order": "none"}, "notes_on_the_results": {"notes": ["Part of Sc 3d lies far down, among the s bands, which pull its lower mark down to −8.4 eV, and can pull its centre too, which comes out at −2.73 eV, so neither is given as a value."]}, "run_times": {"this_property": ["Our DFT code, r²SCAN single point with density of states, 2 runs (12 atoms, 112 k-points, 686-point k-mesh for the density of states): 33 to 35 s each on 16 vCPUs (AMD EPYC).", "Of these, the runs added for the analysis of the shells (methods run: r²SCAN) used 9.3 vCPU-minutes.", "Of these, the runs added for the analysis of the band edges (methods run: r²SCAN) used 8.8 vCPU-minutes.", "A calculation may also rest on runs that weren't added for it."]}}